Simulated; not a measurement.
{"formula": "ZrNI", "space_group": "R-3m", "property": "refractive index and optical absorption", "method": {"name": "r²SCAN with spin–orbit coupling, by independent particles, with the shift that would give HSE06's gap without the coupling, and without excitons, local fields or phonons", "program": "dft", "known_error": "In our tests it missed 15 measured gaps of compounds of Tl, Pb or Bi by 0.4 eV on average, mostly too low, and eight refractive indices were 4% too high."}, "notes": ["Each transition is smeared by 0.1 eV, which limits how well an onset is placed.", "Local fields would lower the index and the absorption most for light polarised perpendicular to its layers. In our tests on four layered semiconductors, that index less the one within the layers was 0.2 to 0.6 too high, so a large birefringence may be half the real one, and a small one many times too small or of the wrong sign.", "The onsets share the error of HSE06's gap. In our tests on 150 semiconductors to which it gave 1 to 4 eV, HSE06 missed the measured gap by 0.3 eV on average, and was up to about 1 eV too narrow in ionic ones.", "The remaining notes are on the crystal's structure and ground state.", "A real form can lie above another if it is made at high pressure or temperature. DFT can also misrank two forms, as r²SCAN puts rutile above anatase, and hcp Co above bcc.", "With spin–orbit coupling a gap in r²SCAN+rVV10 is usually too narrow, so it needn't be nearer the real one than the gap without."], "caution": "The crystal's structure or ground state is in some doubt; see the notes after the results.", "structure": {"cell": {"a": 3.724, "c": 31.555}, "sites": [["Zr", "6c", 0, 0, 0.207], ["N", "6c", 0, 0, 0.1392], ["I", "6c", 0, 0, 0.3899]], "relaxed_in": "r²SCAN+rVV10", "starting_structure": "a calculated one from the Materials Project"}, "values": {"refractive_index_at_long_wavelengths": 2.62, "electronic_permittivity": 6.84, "refractive_index_at_589_nm": 2.8, "refractive_index_at_589_nm_by_polarisation": {"across c": 2.81, "along c": 2.79}, "birefringence_at_long_wavelengths": 0.018, "birefringence_at_589_nm": 0.025, "abbe_number": null, "onset_of_direct_absorption_at_1_per_μm_eV": 2.55, "onset_above_band_gap_eV": 1.45, "onset_of_direct_absorption_at_10_per_μm_eV": 3.16, "direct_absorption_at_589_nm_per_μm": 0, "efficiency_of_an_ideal_solar_cell_0.5_μm_thick_by_direct_absorption_percent": 4.1}, "ground_state": {"method": "r²SCAN+rVV10", "program": "dft", "energy_above_hull_meV_per_atom": 13, "magnetic_order": "none"}, "notes_on_the_results": {"notes": ["Every transition is moved up by 0.58 eV, which without the coupling would make the least direct gap 2.75 eV, as in HSE06. The coupling narrows r²SCAN's least direct gap by 0.39 eV, to 1.77 eV, which the shift makes 2.36 eV. It narrows r²SCAN's band gap by 0.37 eV, and the same change turns the 1.48 eV in HSE06 into 1.11 eV.", "Some polarisation reaches 1 per μm at 2.53 eV, and at 2.77 eV all of them do, a spread of 0.23 eV. By axis, it is first reached at 2.53 eV across c and 2.77 eV along c.", "Up to 9 eV, the mean ε₂, smoothed, has peaks of 10 at 5.9 eV and 10 at 7.3 eV.", "The mean index rises by 0.2321 from 656 to 486 nm, for an Abbe number of 7.8, which doesn't count, since the crystal absorbs at or near those wavelengths.", "Sunlight (AM1.5G) offers 44.0 mA/cm² above the band gap of 1.11 eV, of which a film 500 nm thick on a mirror, with no reflection at its front, absorbs 5.9 by direct transitions. With only the radiative loss of a perfect absorber with that gap, a film's efficiency would be 4.1%. With so indirect a gap a real film also absorbs with a phonon's help, as silicon does, and could be far more efficient.", "Without the coupling, by the same functional and shift, absorption would reach 1 per μm at 2.84 eV, which is 1.36 eV above its band gap of 1.48 eV; the index at 589 nm would be 2.78; a film's efficiency would be 3.1%.", "The remaining notes are on the crystal's structure and ground state.", "The crystal lies 13 meV per atom above another structure of this formula, one from the Materials Project in space group Pmmn.", "At its size, the gap in r²SCAN+rVV10 is typically 20 to 40% too narrow, by our tests, and can be under half the real one."]}, "run_times": {"this_property": ["r²SCAN single point, 2 runs (6 atoms): 5 s (100 k-points) and 8 s (432 k-points) on 4 vCPUs (AMD EPYC).", "r²SCAN single point with band energies, 2 runs (6 atoms, 100 k-points): 6 s (bands at 20 k-points) and 7 s (bands at 61 k-points) on 4 vCPUs (AMD EPYC).", "HSE06 single point with band energies (6 atoms, 128 k-points, bands at 1 k-point): 17 s on 16 vCPUs (AMD EPYC).", "r²SCAN+SOC single point with band energies (6 atoms, 100 k-points, with a search for the band edges over many further k-points): 7 s on 16 vCPUs (AMD EPYC).", "r²SCAN+SOC single point with independent-particle optics (6 atoms, 432 k-points, 27,648-point k-mesh for the optics, 70 empty bands): 30 min on 32 vCPUs (AMD EPYC).", "r²SCAN single point with independent-particle optics (6 atoms, 432 k-points, 27,648-point k-mesh for the optics, 35 empty bands): 2.3 min on 16 vCPUs (AMD EPYC).", "r²SCAN single point with independent-particle optics (6 atoms, 128 k-points, 35 empty bands): 2.6 min on 4 vCPUs (AMD EPYC).", "Together these used 17 vCPU-hours."]}}